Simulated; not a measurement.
{"formula": "KHIF", "space_group": "Cm", "property": "refractive index and optical absorption", "method": {"name": "r²SCAN with spin–orbit coupling, by independent particles, with the shift that would give HSE06's gap without the coupling, and without excitons, local fields or phonons", "program": "dft", "known_error": "In our tests it missed 15 measured gaps of compounds of Tl, Pb or Bi by 0.4 eV on average, mostly too low, and eight refractive indices were 4% too high."}, "notes": ["Each transition is smeared by 0.1 eV, which limits how well an onset is placed.", "The onsets rest on HSE06's gap, which is too narrow in such halides, and leave out excitons, which lower a real edge and so take back part of that error. In our tests on five, that gap lay from 1.5 eV under the measured edge of absorption to 0.3 above it.", "The remaining notes are on the crystal's structure and ground state.", "The gap of a halide in r²SCAN+rVV10 is typically 25 to 35% too narrow, by our tests.", "With spin–orbit coupling a gap in r²SCAN+rVV10 is usually too narrow, so it needn't be nearer the real one than the gap without."], "values": {"refractive_index_at_long_wavelengths": 1.7, "electronic_permittivity": 2.9, "refractive_index_at_589_nm": 1.74, "refractive_index_at_589_nm_by_polarisation": {"at 34° from c": 1.7, "along b": 1.7, "at 37° from a": 1.81}, "birefringence_at_long_wavelengths": 0.106, "birefringence_at_589_nm": 0.114, "abbe_number": 30, "onset_of_direct_absorption_at_1_per_μm_eV": 5.06, "onset_above_band_gap_eV": 0.08, "onset_of_direct_absorption_at_10_per_μm_eV": 6.08, "direct_absorption_at_589_nm_per_μm": 0, "efficiency_of_an_ideal_solar_cell_0.5_μm_thick_by_direct_absorption_percent": 0.0}, "structure": {"cell": {"a": 7.877, "b": 4.978, "c": 4.859, "beta": 92.13}, "sites": [["K", "2a", 0, 0, 0], ["H", "2a", 0.4068, 0, 0.2579], ["I", "2a", 0.6487, 0, 0.5306], ["F", "2a", 0.3381, 0, 0.0885]], "relaxed_in": "r²SCAN+rVV10", "starting_structure": "a calculated one from the Alexandria database"}, "ground_state": {"method": "r²SCAN+rVV10", "program": "dft", "energy_above_hull_meV_per_atom": 11, "magnetic_order": "none"}, "notes_on_the_results": {"notes": ["Every transition is moved up by 0.40 eV, which without the coupling would make the least direct gap 5.27 eV, as in HSE06. The coupling narrows r²SCAN's least direct gap by 0.29 eV, to 4.58 eV, which the shift makes 4.98 eV. It narrows r²SCAN's band gap by 0.29 eV, and the same change turns the 5.27 eV in HSE06 into 4.98 eV.", "Some polarisation reaches 1 per μm at 5.01 eV, and at 5.26 eV all of them do, a spread of 0.26 eV. The first polarisation lies at 21° from a and the last at 15° from c, 82° apart.", "Up to 12 eV, the mean ε₂, smoothed by 0.1 eV, has peaks of 5.7 at 7.6 eV, 5.3 at 8.3 eV and 4.7 at 9.1 eV.", "Without the coupling, by the same functional and shift, absorption would reach 1 per μm at 5.30 eV, which is 0.03 eV above its band gap of 5.27 eV; the spread between polarisations would be 0.39 eV; the index at 589 nm would be 1.73; the Abbe number would be 30.9; a film's efficiency would be 0.0%."]}, "run_times": {"this_property": ["r²SCAN single point, 2 runs (4 atoms): 6 s (90 k-points) and 15 s (384 k-points) on 4 vCPUs (Intel Xeon).", "r²SCAN single point with band energies, 2 runs (4 atoms, 90 k-points): 7 s (bands at 5 k-points) and 17 s (bands at 183 k-points) on 4 vCPUs (Intel Xeon).", "HSE06 single point with band energies (4 atoms, 4×4×4 k-mesh, bands at 1 k-point): 10 s on 16 vCPUs (Intel Xeon).", "r²SCAN+SOC single point with band energies (4 atoms, 90 k-points, with a search for the band edges over many further k-points): 11 s on 16 vCPUs (Intel Xeon).", "r²SCAN+SOC single point with independent-particle optics (4 atoms, 180 k-points, 11,520-point k-mesh for the optics, 72 bands): 2.5 min on 16 vCPUs (AMD EPYC).", "r²SCAN single point with independent-particle optics (4 atoms, 180 k-points, 11,520-point k-mesh for the optics, 36 bands): 63 s on 16 vCPUs (Intel Xeon).", "r²SCAN single point with independent-particle optics (4 atoms, 180 k-points, 45-point k-mesh for the optics, 36 bands, k·p interpolation between the k-points): 26 s on 4 vCPUs (Intel Xeon).", "Together these used 67 vCPU-minutes."]}}